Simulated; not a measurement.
{"formula": "CsCrOsO6", "space_group": "P312", "property": "Mössbauer parameters", "of": {"nucleus": "189Os"}, "method": {"name": "r²SCAN", "program": "dft", "known_error": "These runs use the DFT code's usual PAW data, as the ground state did."}, "notes": ["The parameters are for atoms at rest. Velocities are for the γ ray of 36.2 keV. The coupling is eQVzz, for the ground level's tabulated quadrupole moment Q of +860 mb (Stone, IAEA, INDC(NDS)-0833, 2021).", "The hyperfine field rests on the calculated magnetic order, leaves out its orbital and dipolar parts, which can be as large, and isn't given as a value. It has hardly been tested at this nucleus, and may be several times off.", "The isomer shift is against a source of ¹⁸⁹Ir, from the density at the nucleus by a straight line that is fitted to the measured shifts of 5 sites. So few sites, none of them in an alloy, make the known error itself unsure, and three of them are complex ions, which we calculated in salts of our own choice. We haven't compared this nucleus's calculated couplings with measured ones.", "Spin–orbit coupling is left out, which can move the gradients at and beside Os. In our tests it moved some heavy elements' by next to nothing, and Bi's in Bi₂Se₃ by over half.", "The gradients are those of the magnetic state, whose order, uneven filling of the orbitals or slight distortion can give a site a gradient or an asymmetry that the structure's symmetry forbids.", "The remaining notes are on the crystal's structure and ground state.", "r²SCAN can choose the wrong magnetic order, or give one to a crystal that really has none."], "caution": "The crystal's structure or ground state is in some doubt; see the notes after the results.", "values": {"sites": {"Os": {"isomer_shift_mm_per_s": -2.09, "quadrupole_coupling_mm_per_s": 5.78, "Vzz_1e21_V_per_m2": 8.11, "asymmetry": 0.26, "Vzz_axis": "along c", "contact_hyperfine_field_T": null}}}, "structure": {"cell": {"a": 5.125, "c": 6.635}, "sites": [["Cs", "1a", 0, 0, 0], ["Cr", "1d", "1/3", "2/3", 0.5], ["Os", "1f", "2/3", "1/3", 0.5], ["O", "6l", 0.3974, 0.0084, 0.6577]], "relaxed_in": "r²SCAN", "starting_structure": "a calculated one from the Alexandria database"}, "ground_state": {"method": "r²SCAN", "program": "dft", "energy_above_hull_meV_per_atom": 108, "magnetic_order": "antiferromagnetic", "kind_of_order_is_decided_in_this_method": false}, "notes_on_the_results": {"notes": ["At Os the calculation gives a contact hyperfine field of size 1.8 T.", "By Löwdin's projections in the DFT code, Os's d orbitals hold 5.46 electrons, and dxy + dx²−y² − (dxz + dyz)/2 − dz² is +0.11, with z along the axis of Vzz. These counts move charge from anions to cations, so they compare only between sites with like neighbours, and to about 0.03 electron. A positive imbalance makes Vzz more positive, but uneven p orbitals, which aren't counted, often outweigh it.", "The remaining notes are on the crystal's structure and ground state.", "The magnetic order is undecided, since the states that were compared may fill their orbitals differently.", "In its magnetic order, a distortion shifts atoms by up to 0.02 Å, which is averaged out in the structure that is given.", "The ground state's band edges weren't searched for again with spin–orbit coupling, so its gap with that may be too wide.", "Without a U, the gap in r²SCAN of a compound with moments on an open d shell can be several times too narrow."]}, "run_times": {"this_property": ["r²SCAN single point with electric field gradients (36 atoms, 75 k-points, spin-polarised): 3.2 min on 16 vCPUs (Intel Xeon).", "r²SCAN single point (36 atoms, 75 k-points, spin-polarised): 2.8 min on 16 vCPUs (Intel Xeon).", "Together these used 96 vCPU-minutes."]}}